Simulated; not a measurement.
{"material": "Al0.75Sc0.25N with Ga on 8.33% of the cation sites, stress-free", "series": ["Wurtzites with 4 Ga on cation sites, in a cell of 48 formula units, stress-free: the host changes", "Al0.75Sc0.25N with 4 X on cation sites, in a cell of 48 formula units, stress-free: the element X changes", "Al0.75Sc0.25N with n Ga on cation sites, in a cell of 48 formula units, stress-free: the number n changes"], "method": "Plane-wave PAW DFT in our DFT code, with static nuclei, in a neutral periodic cell of 48 formula units, Al32Sc12Ga4N48. Structures were searched with the learned potential PET-MAD, which also proposed the steps, and relaxed on r²SCAN+rVV10's forces at the k-point (¼, ¼, ¼). Values in r²SCAN, PBEsol and LDA are each relaxed again in that functional, on its own lattice, and HSE06's are single points on the r²SCAN+rVV10 structures. Energies, gaps and charges are taken on four k-points that include Γ, after a search for lower electronic states, which also tries spin in the main method, and in the others if the gap is narrow. A gap is between the last filled and the first empty level there, a defect's included. The smooth cutoff is centred at 570 eV, or 510 eV in HSE06. The cell's size and c/a are free, and it keeps its hexagonal or cubic shape. The cations are in one fixed quasi-random arrangement. Coordinations are Hoppe's effective ones, with their weighted bond lengths. The layered structure is the wurtzite's own cell, relaxed with each column's mean buckling held at zero, so it needn't be a minimum. Rock salt and zinc blende have a quasi-random arrangement of their own. Two cells' levels are lined up by the mean electrostatic potential at their N atoms. There is no vibrational, surface or interface energy.", "known_errors": ["The checks against measurements give mean differences, for r²SCAN+rVV10 unless another method is named. Our marks were set beforehand. A value's is in brackets, and changes between compositions or stresses have to be within 50% of their size, with 80% going the right way.", "The lattice constant a, against AlScN and GaScN films: 0.8% off on 13 values (mark 1%); the changes are 31% off; 9 of 9 go the right way. This met our marks.", "The ratio c/a, against AlScN, AlBN, GaScN and ZnMgO films: 0.9% off on 20 values (mark 1.5%); the changes are 33% off; 12 of 12 go the right way. This met our marks.", "The HSE06 gap, against AlScN, AlBN, AlYN and ZnMgO films: 12% off on 13 values (mark 10%); the changes are 39% off; 7 of 8 go the right way. This missed our marks.", "The dopant's share past which rock salt is lower than wurtzite, against where it first appears in films: 33% off on 4 values (mark 25%). This missed our marks. It's 49% against 35 to 40% in AlScN, 37% against 58% in ZnMgO, and 19% against 30% in AlCrN.", "Other dopants weren't checked, nor the effects of vacancies or strain.", "VASP's r²SCAN+rVV10 differs by 1% on 7 energies (of 339 meV per formula unit on average).", "In undoped crystals, on 33 energies (of 350 meV per formula unit on average), the differences from the RPA are 3% for r²SCAN+rVV10, 5% for r²SCAN, 9% for PBEsol, 6% for LDA and 4% for HSE06.", "A doped cell's stress-free phases are searched twice, the second time harder. So a lower form may remain.", "Another quasi-random arrangement of the dopants changed 36 energies between phases by 5% on average, and 27 meV per formula unit at most."], "energy_over_the_wurtzite_phase_meV_per_formula_unit": {"layered hexagonal (held flat)": {"r²SCAN+rVV10": 137.4, "r²SCAN": 148.2, "PBEsol": 101.5, "LDA": 94.5, "HSE06": 136.6, "methods_agree_on_the_sign": "yes"}, "rock salt": {"r²SCAN+rVV10": 201.5, "r²SCAN": 247.5, "PBEsol": 123.4, "LDA": 104.4, "HSE06": 210.3, "methods_agree_on_the_sign": "yes"}, "zinc blende": {"r²SCAN+rVV10": 93.9, "r²SCAN": 93.2, "PBEsol": 87.1, "LDA": 89.7, "HSE06": 98.0, "methods_agree_on_the_sign": "yes"}}, "lowest_of_these": {"r²SCAN+rVV10": "wurtzite", "r²SCAN": "wurtzite", "PBEsol": "wurtzite", "LDA": "wurtzite", "HSE06": "wurtzite"}, "changes": {"from": "AlN with Sc on 25% of the cation sites, stress-free", "the layered hexagonal (held flat) phase's energy over the wurtzite phase's, in meV per formula unit": {"r²SCAN+rVV10": 25.8, "r²SCAN": 25.9, "PBEsol": 26.7, "LDA": 28.1, "HSE06": 26.9, "methods_agree_on_the_sign": "yes"}, "the rock salt phase's energy over the wurtzite phase's, in meV per formula unit": {"r²SCAN+rVV10": 43.8, "r²SCAN": 45.1, "PBEsol": 48.9, "LDA": 51.0, "HSE06": 50.0, "methods_agree_on_the_sign": "yes"}, "the zinc blende phase's energy over the wurtzite phase's, in meV per formula unit": {"r²SCAN+rVV10": -5.9, "r²SCAN": -5.7, "PBEsol": -6.3, "LDA": -6.8, "HSE06": -5.7, "methods_agree_on_the_sign": "yes"}, "the wurtzite phase's gap, in eV": {"r²SCAN+rVV10": 0.01, "r²SCAN": 0.01, "PBEsol": 0.03, "LDA": 0.03, "HSE06": 0.01, "methods_agree_on_the_sign": "too close to tell"}, "the wurtzite phase's last filled and first empty levels, in eV": {"HSE06": [0.09, 0.1]}}, "phases": {"wurtzite": {"search": "PET-MAD relaxed 51 starts, of which 51 kept this phase, and r²SCAN+rVV10 refined 2.", "r²SCAN+rVV10": {"a_A": 3.224, "c_A": 5.026, "c_over_a": 1.559, "mean_u": 0.3895, "least_and_most_buckling_of_a_column_A": [0.35, 0.64], "volume_per_cation_site_A3": 22.62, "by_element": {"Al": {"coordination": 4.0, "bond_A": 1.901, "bader_charge_e": 2.5}, "Ga": {"coordination": 4.0, "bond_A": 1.956, "bader_charge_e": 1.64}, "Sc": {"coordination": 4.0, "bond_A": 2.073, "bader_charge_e": 1.89}, "N": {"coordination": 3.8, "bond_A": 1.934, "bader_charge_e": -2.27}}}, "r²SCAN": {"a_A": 3.227, "c_A": 5.039}, "PBEsol": {"a_A": 3.229, "c_A": 5.022}, "LDA": {"a_A": 3.204, "c_A": 4.974}, "gap_eV": {"r²SCAN+rVV10": 3.94, "r²SCAN": 3.98, "PBEsol": 3.46, "LDA": 3.43, "HSE06": 4.82}}, "layered hexagonal (held flat)": {"r²SCAN+rVV10": {"a_A": 3.397, "c_A": 4.28, "c_over_a": 1.26, "mean_u": 0.5, "least_and_most_buckling_of_a_column_A": [0.0, 0.0], "volume_per_cation_site_A3": 21.39, "by_element": {"Al": {"coordination": 4.6, "bond_A": 1.968, "bader_charge_e": 2.51}, "Ga": {"coordination": 4.4, "bond_A": 1.999, "bader_charge_e": 1.7}, "Sc": {"coordination": 4.9, "bond_A": 2.106, "bader_charge_e": 1.88}, "N": {"coordination": 4.5, "bond_A": 1.999, "bader_charge_e": -2.29}}}, "r²SCAN": {"a_A": 3.401, "c_A": 4.288}, "PBEsol": {"a_A": 3.404, "c_A": 4.273}, "LDA": {"a_A": 3.377, "c_A": 4.232}, "gap_eV": {"r²SCAN+rVV10": 2.28, "r²SCAN": 2.29, "PBEsol": 1.87, "LDA": 1.83, "HSE06": 3.14}, "last_filled_and_first_empty_levels'_shifts_from_the_wurtzite_phase_eV": {"HSE06": [1.28, -0.4]}}, "rock salt": {"search": "PET-MAD relaxed 51 starts, of which 51 kept this phase, and r²SCAN+rVV10 refined 2.", "r²SCAN+rVV10": {"a_A": 4.184, "volume_per_cation_site_A3": 18.31, "by_element": {"Al": {"coordination": 5.9, "bond_A": 2.059, "bader_charge_e": 2.53}, "Sc": {"coordination": 5.9, "bond_A": 2.156, "bader_charge_e": 1.9}, "Ga": {"coordination": 5.9, "bond_A": 2.098, "bader_charge_e": 1.73}, "N": {"coordination": 5.8, "bond_A": 2.082, "bader_charge_e": -2.3}}}, "r²SCAN": {"a_A": 4.189}, "PBEsol": {"a_A": 4.186}, "LDA": {"a_A": 4.15}, "gap_eV": {"r²SCAN+rVV10": 2.26, "r²SCAN": 2.28, "PBEsol": 1.77, "LDA": 1.72, "HSE06": 3.08}, "last_filled_and_first_empty_levels'_shifts_from_the_wurtzite_phase_eV": {"HSE06": [1.02, -0.72]}}, "zinc blende": {"search": "PET-MAD relaxed 51 starts, of which 51 kept this phase, and r²SCAN+rVV10 refined 2.", "r²SCAN+rVV10": {"a_A": 4.5, "volume_per_cation_site_A3": 22.78, "by_element": {"Al": {"coordination": 4.0, "bond_A": 1.907, "bader_charge_e": 2.48}, "Sc": {"coordination": 4.0, "bond_A": 2.065, "bader_charge_e": 1.87}, "Ga": {"coordination": 4.0, "bond_A": 1.958, "bader_charge_e": 1.61}, "N": {"coordination": 3.9, "bond_A": 1.938, "bader_charge_e": -2.26}}}, "r²SCAN": {"a_A": 4.506}, "PBEsol": {"a_A": 4.504}, "LDA": {"a_A": 4.467}, "gap_eV": {"r²SCAN+rVV10": 3.41, "r²SCAN": 3.44, "PBEsol": 2.92, "LDA": 2.92, "HSE06": 4.19}, "last_filled_and_first_empty_levels'_shifts_from_the_wurtzite_phase_eV": {"HSE06": [-0.17, -0.81]}}}, "r²SCAN+rVV10_structure_of_the_wurtzite_phase": {"cell_A": [[9.671, 0.0, 0.0], [0.0, 11.167, 0.0], [0.0, 0.0, 10.052]], "fractional_positions": {"Al": "0.9989 0.0040 0.0002; 0.1608 0.2510 0.0035; 0.9985 0.1630 0.2513; 0.1620 0.4118 0.2491; 0.9934 0.0014 0.5022; 0.1535 0.2529 0.4995; 0.9945 0.1670 0.7518; 0.0002 0.4995 0.9998; 0.1567 0.9206 0.2575; 0.9947 0.4983 0.5029; 0.1567 0.7534 0.5068; 0.9906 0.6656 0.7482; 0.1586 0.9197 0.7472; 0.3297 0.1729 0.2617; 0.5026 0.4088 0.2588; 0.5093 0.2480 0.4991; 0.3325 0.4962 0.0093; 0.5020 0.7495 0.9976; 0.5070 0.9213 0.2576; 0.5102 0.7517 0.5052; 0.5045 0.9137 0.7457; 0.8368 0.2464 0.0009; 0.6696 0.1609 0.2577; 0.6745 0.9978 0.5039; 0.8342 0.2488 0.5024; 0.6750 0.1634 0.7466; 0.8378 0.7498 0.9981; 0.8376 0.9201 0.2532; 0.6763 0.5020 0.5040; 0.8339 0.7513 0.5035; 0.6763 0.6721 0.7523; 0.8397 0.9157 0.7486", "Ga": "0.1585 0.4153 0.7543; 0.0015 0.6703 0.2547; 0.8370 0.4152 0.7532; 0.6668 0.5027 0.9991", "Sc": "0.1559 0.7508 0.9907; 0.3301 0.9997 0.0061; 0.5031 0.2525 0.0023; 0.3326 0.9954 0.4838; 0.3281 0.1648 0.7364; 0.5060 0.4174 0.7405; 0.3322 0.6726 0.2443; 0.3280 0.4966 0.4853; 0.3337 0.6690 0.7425; 0.6731 0.9953 0.9927; 0.8357 0.4125 0.2438; 0.6692 0.6715 0.2438", "N": "0.9996 0.0029 0.1914; 0.1622 0.2472 0.1948; 0.9957 0.1638 0.4407; 0.1448 0.4108 0.4355; 0.9972 0.0049 0.6909; 0.1459 0.2530 0.6868; 0.9992 0.1682 0.9425; 0.1653 0.4165 0.9509; 0.0131 0.5064 0.1865; 0.1585 0.7636 0.1956; 0.9972 0.6642 0.4502; 0.1452 0.9119 0.4441; 0.9983 0.5039 0.6914; 0.1479 0.7560 0.6988; 0.9831 0.6550 0.9348; 0.1548 0.9269 0.9345; 0.3315 0.0035 0.2254; 0.5018 0.2438 0.2118; 0.3296 0.1840 0.4533; 0.5185 0.4123 0.4498; 0.3325 0.9828 0.6931; 0.5155 0.2398 0.6873; 0.3217 0.1741 0.9443; 0.4960 0.4271 0.9457; 0.3339 0.4839 0.2058; 0.5005 0.7682 0.1843; 0.3326 0.6844 0.4588; 0.5201 0.9110 0.4443; 0.3218 0.4935 0.6879; 0.5182 0.7528 0.6920; 0.3408 0.6591 0.9583; 0.4979 0.9062 0.9327; 0.6697 0.9999 0.2016; 0.8326 0.2340 0.1898; 0.6721 0.1621 0.4468; 0.8337 0.4141 0.4512; 0.6727 0.9978 0.6969; 0.8344 0.2473 0.6912; 0.6799 0.1710 0.9335; 0.8376 0.4121 0.9530; 0.6537 0.4938 0.1924; 0.8452 0.7613 0.1864; 0.6711 0.6659 0.4501; 0.8350 0.9153 0.4441; 0.6821 0.5121 0.6927; 0.8351 0.7540 0.6919; 0.6702 0.6725 0.9459; 0.8508 0.9092 0.9366"}}, "run_times": ["one phase's search with PET-MAD, and its r²SCAN+rVV10 relaxations in our DFT code, 6 runs (96 atoms): 75 to 245 s each on 8 vCPUs (AMD EPYC, Intel Xeon).", "one route's r²SCAN+rVV10 relaxations and elastic bands in our DFT code, with starts and steps from PET-MAD (96 atoms): 1,399 s on 8 vCPUs (Intel Xeon).", "r²SCAN+rVV10 single points in our DFT code, with a search for lower electronic states and Bader charges (96 atoms): 282 s on 16 vCPUs (AMD EPYC).", "the phases, bands and saddle relaxed again in r²SCAN, in our DFT code, with steps from PET-MAD (96 atoms): 1,199 s on 8 vCPUs (Intel Xeon).", "r²SCAN single points in our DFT code, with a search for lower electronic states (96 atoms): 258 s on 16 vCPUs (Intel Xeon).", "the phases, bands and saddle relaxed again in PBEsol, in our DFT code, with steps from PET-MAD (96 atoms): 360 s on 8 vCPUs (AMD EPYC).", "PBEsol single points in our DFT code, with a search for lower electronic states (96 atoms): 104 s on 16 vCPUs (Intel Xeon).", "the phases, bands and saddle relaxed again in LDA, in our DFT code, with steps from PET-MAD (96 atoms): 475 s on 8 vCPUs (AMD EPYC).", "LDA single points in our DFT code, with a search for lower electronic states (96 atoms): 61 s on 16 vCPUs (AMD EPYC).", "HSE06 single points in our DFT code, with a search for lower electronic states (96 atoms): 1,586 s on 16 vCPUs (AMD EPYC 9755)."]}